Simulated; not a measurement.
{"formula": "Fe2OF3", "space_group": "Cm", "property": "magnetic ground state among collinear orders", "method": {"name": "r²SCAN+U (U = 2.5 eV on Fe)", "program": "dft", "known_error": "On oxides and halides with a U in our tests, it told rightly whether a magnet has a net moment or is an antiferromagnet in 158 of 184, missed measured ordered moments by 0.3 μB on average, and gave an order to 10 of 11 that really have none. Its competing phases and elements may have used any of our builds. Put on one zero, their energies agreed within 0.13 meV per atom in nine of ten, but about one magnetic run in fifty ended in another state."}, "notes": ["The moments are spins alone, and a site's is that within a sphere whose radius is about 0.4 of its atom's shortest bond.", "A label such as Fe1 counts that element's sites, in the structure's order.", "In our tests on five chlorides and bromides, the gap in r²SCAN with a U was up to 1.5 eV too narrow. We have tested no fluoride, whose gap may be several eV too narrow."], "caution": "Some of these results are doubtful; see the notes after them.", "structure": {"cell": {"a": 8.957, "b": 6.887, "c": 6.228, "beta": 133.19}, "sites": [["Fe", "2a", 0, 0, 0], ["Fe", "2a", 0.0032, 0, 0.5089], ["Fe", "2a", 0.4623, 0, 0.7145], ["Fe", "2a", 0.539, 0, 0.2977], ["O", "2a", 0.1814, 0, 0.4263], ["O", "2a", 0.8275, 0, 0.5945], ["F", "2a", 0.2268, 0, 1.0004], ["F", "2a", 0.7834, 0, 0.0225], ["F", "4b", 0.0021, 0.3072, 0.5258], ["F", "4b", 0.0028, 0.3042, 0.993]], "relaxed_in": "r²SCAN+U (U = 2.5 eV on Fe)", "starting_structure": "a calculated one from the Materials Project"}, "values": {"magnetic_order": "ferrimagnetic", "kind_of_order_is_decided_in_this_method": true, "net_moment_μB_per_formula_unit": 0.0, "site_moments_μB": {"Fe1": 3.88, "Fe2": 3.36, "Fe3": -3.87, "Fe4": -3.3, "O1": -0.08, "O2": 0.17, "F1": 0.06, "F2": 0.04, "F3": -0.08, "F4": -0.03}, "list_of_orders": [{"order": "the ground state's order (spins opposed in none of the Fe1–Fe2 pairs at 3.09 Å, all of the Fe2–Fe3 pairs at 3.41 Å, all at 3.78 Å, all of the Fe1–Fe3 pairs at 3.79 Å and all of the Fe1–Fe4 pairs at 3.82 Å)", "energy_meV_per_magnetic_atom": -115}, {"order": "spins opposed in all of the Fe1–Fe2 pairs at 3.09 Å, all of the Fe2–Fe3 pairs at 3.41 Å, half at 3.78 Å, half of the Fe1–Fe3 pairs at 3.79 Å and 2/3 of the Fe1–Fe4 pairs at 3.82 Å", "energy_meV_per_magnetic_atom": -109}, {"order": "spins opposed in all of the Fe1–Fe2 pairs at 3.09 Å, all of the Fe2–Fe3 pairs at 3.41 Å, none at 3.78 Å, all of the Fe1–Fe3 pairs at 3.79 Å and 2/3 of the Fe1–Fe4 pairs at 3.82 Å", "energy_meV_per_magnetic_atom": -103}, {"order": "parallel spins", "energy_meV_per_magnetic_atom": 0}]}, "ground_state": {"method": "r²SCAN+U", "program": "dft", "energy_above_hull_meV_per_atom": 47}, "notes_on_the_results": {"notes": ["By their coarse meshes of k-points, the list's energies can be several meV off.", "Another structure of this formula, one from the Materials Project in space group Amm2, lies 18 meV per atom below the crystal.", "Its opposed Fe moments are equal, as in an antiferromagnet, and it counts as ferrimagnetic only because no symmetry relates their sites. Spins are parallel out to 3.20 Å, and opposed in all of the Fe2–Fe3 pairs at 3.37 Å and in all of the Fe1–Fe4 pairs at 3.39 Å.", "This is the lowest state found from 37 collinear starts. The list's distances and energies, per Fe, are from rougher runs with fewer k-points, on the structure relaxed from parallel spins. With the two compared states relaxed and with the full k-points, this state lies 122 meV per Fe below parallel spins. The list leaves out further states, from −101 up.", "The electrons with a U may settle in several states, and this is the lowest that a search found in this cell. A run that starts from free atoms' orbitals, with high parallel spins, ends instead in another insulating state. That lies 28 meV per atom above the lowest state that a search of the orbitals finds, with both on a starting guess that a learned potential had relaxed and DFT hadn't."]}}